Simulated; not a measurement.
{"case": "As in place of Si at the interface of TaSi₂(10-10) on Si(001)", "method": "The results below are calculated by density functional theory, and not measured. Each follows the name of its functional. The learned potential PET-MAD relaxed 275 starting structures. From its lowest and displacements of the best, r²SCAN in our DFT code (PAW, 500 eV, Gaussian smearing of 0.1 eV) relaxed 29 to 0.02 eV/Å on a shifted 3×2 k-mesh, and gave the listed sites' values on 6×4. The slab has a dipole correction. Its two ends are held, at the distance that PET-MAD's relaxation or else the clean cell gave, unless r²SCAN's stress across it was over 0.3 GPa and so reset that. HSE06, also in our DFT code, ran on the whole cell at r²SCAN's structures. Its value is its difference from r²SCAN on 3×2, added to r²SCAN's. Taking that on 2×1 instead moves the energies and shifts that are given by up to 0.05 eV. For 4 of HSE06's sites our DFT code warned that a state with a gap or unpaired electrons might lie lower, which wasn't pursued. Band edges are the bulk crystal's in the same functional, placed in the cell by the potential at its atoms. For the lower density, only each region's lowest site, and any undistorted rival of a distorted one, were relaxed again by r²SCAN in a wider cell, with spin where they had it and values on 3×3. The meshes leave a change of under about 0.03 eV between the densities unresolved. A site has spin only where a moment is given. Nothing has spin–orbit coupling.", "check_against_measurements": "This method failed its check against measurements: r²SCAN missed 14 segregation and partition energies at silicides and germanides by 0.46 eV (root mean square), against 0.28 eV for guessing zero, though nearly all of those rest on one study each and about half weren't at equilibrium. Its shifts at the lowest site missed 22 measured changes in the effective barrier, mostly at unknown densities of dopant, by 0.26 eV, against 0.29 eV for guessing no change, and had the right sign for only 11 of the 15 that were 0.1 eV or more. No measurement tested the segregation energy from the semiconductor's interior, which site is lowest, the barriers themselves, or any value in HSE06 or at the lower density.", "numerical_checks": "In 24 cases at contacts, r²SCAN single points in VASP came within 0.08 eV of our DFT code's for one segregation energy each and any shift, and a finer k-mesh moved those by up to 0.04 eV. A longer search found no lower site for that energy but for a form of Se in Si that only a dense sheet can take. A slab thinner by a fifth moved four dopants' energies at one contact by up to 0.07 eV from the semiconductor's interior and 0.13 eV from the metal's.", "limits": "This is one ordered interface at 0 K, with one dopant atom in each cell. It has no steps, dislocations, vacancies, clusters or second phases, which can dominate a real sample, and nothing tests whether so much of the dopant would dissolve.", "interface": "Calculated figures here are r²SCAN's, unless another method is named. TaSi₂ (CrSi₂ type, space group P6_222, with a = 4.78 and c = 6.56 Å before straining) is laid with its (10-10) face on Si(001), and its [0 0 0 1] direction along the semiconductor's [7 −1 0]. The semiconductor has r²SCAN's own lattice, and the contact is strained to fit it, by −2.0% along that direction and −3.4% across it, with a shear strain of 2.7%. That leaves it under a mean compression of 10.0 GPa, which a relaxed film lacks. That stress raises a dopant's energy inside the contact by about 0.31 eV for each 5 Å³ that it adds, and does the opposite for one that shrinks the crystal. This orientation was picked because it fits a small cell, and needn't be the one in which a real film grows. The Si ends in a plane of 6 Si. The next plane has 6 Si, and the one over it 3 Si. The bonds from the semiconductor to the contact, up to 1.2 times the sum of the covalent radii, are 12 Si–Si of 2.35 to 2.50 Å and 4 Si–Ta of 2.77 to 3.05 Å. The slab has 27 Å of the semiconductor under 17 Å of the contact. The contact's far face is held on the strained crystal's sites, and is bare. Hydrogen closes every bond of the semiconductor's far face. The learned potential PET-MAD searched over where each crystal ends and how the two lie, with single atoms of Ta and Si added or removed, and r²SCAN relaxed 10 of its lowest structures. The lowest of those was taken. Short anneals with that potential then found no lower arrangement of the same atoms. The search may have missed a lower structure, and kept only abrupt ones, so any mixing or further reaction of the two crystals is left out. The structure wasn't compared with a measured one.", "definitions": "The segregation energy is that of the cell with As on the lowest site found at the interface, less that with it on the lowest found in one side's interior, both in place of Si. It is negative where the dopant prefers the interface, which reaches from about 3.7 Å under the boundary to 4.0 Å over it. The boundary is the height at which Si, below, meets TaSi₂. The energies in sites count from that lowest site at the interface. Every cell is neutral and has one dopant, so in an interior too the dopants form a sheet. Its carriers can pass to the other side, 1 to 2 nm away, so that reference isn't a bulk crystal's at a set Fermi level. The shift is the doped cell's barrier for electrons less the clean cell's, from the electrostatic potential at the deep atoms of each side, so that it includes any band bending in the first 1 to 2 nm. The barrier for holes changes by as much the other way. A barrier lies between the Fermi level and a band edge of bulk Si, and is negative where the Fermi level is in that band. As was also tried in place of Ta or as an interstitial, with DFT only where the potential put that near the lowest. Sites that replace different atoms are compared at the chemical potentials that the crystals Si and TaSi₂ set.", "warnings": ["Some of these results are doubtful; see the notes after them."], "dopant_density_in_1e14_per_cm2": 1.12, "segregation_energy_eV": {"from the interior of Si": {"r2SCAN": -0.79, "HSE06": -0.91}, "from the interior of TaSi₂": {"r2SCAN": -1.01, "HSE06": -0.99}}, "electron_barrier_shift_eV": {"r2SCAN": 0.0, "HSE06": 0.0}, "lowest_site_at_the_interface": {"relaxed_in": "r2SCAN", "place": "the first atomic layer of TaSi₂", "sort": "in place of Si", "height_over_the_boundary_A": 0.7, "neighbours": "2 Si at 2.47 to 2.62 Å and 3 Ta at 2.66 to 2.78 Å", "replaces_atom": 129}, "partition_energy_eV": {"inside TaSi₂ less inside Si": {"r2SCAN": 0.22, "HSE06": 0.07}}, "barriers_eV": {"r2SCAN": {"clean": {"for electrons": 0.43, "for holes": 0.35}, "doped": {"for electrons": 0.43, "for holes": 0.35}}, "HSE06": {"clean": {"for electrons": 0.58, "for holes": 0.57}, "doped": {"for electrons": 0.58, "for holes": 0.57}}}, "at_a_lower_density_in_r2SCAN": {"dopant_density_in_1e14_per_cm2": 0.56, "segregation_energy_eV": {"from the interior of Si": -0.71, "from the interior of TaSi₂": -0.98}, "electron_barrier_shift_eV": 0.0, "neighbours_at_the_interface": "2 Si at 2.48 to 2.59 Å and 3 Ta at 2.66 to 2.79 Å"}, "sites": [{"relaxed_in": "r2SCAN", "place": "the interior of Si", "sort": "in place of Si", "height_over_the_boundary_A": -14.3, "neighbours": "4 Si at 2.43 to 2.44 Å", "replaces_atom": 72, "counts_as_the_interface": false, "energy_eV": {"r2SCAN": 0.79, "HSE06": 0.91}, "raises_the_upper_ends_levels_against_the_lowers_by_eV": {"r2SCAN": 0.53}}, {"relaxed_in": "r2SCAN", "place": "the sixth atomic layer of Si", "sort": "in place of Si", "height_over_the_boundary_A": -7.5, "neighbours": "4 Si at 2.42 to 2.44 Å", "replaces_atom": 77, "counts_as_the_interface": false, "energy_eV": {"r2SCAN": 0.64}, "raises_the_upper_ends_levels_against_the_lowers_by_eV": {"r2SCAN": 0.49}}, {"relaxed_in": "r2SCAN", "place": "the third atomic layer of Si", "sort": "in place of Si", "height_over_the_boundary_A": -3.5, "neighbours": "4 Si at 2.41 to 2.47 Å", "replaces_atom": 116, "counts_as_the_interface": true, "energy_eV": {"r2SCAN": 0.38, "HSE06": 0.41}, "electron_barrier_shift_eV": {"r2SCAN": -0.34, "HSE06": -0.41}}, {"relaxed_in": "r2SCAN", "place": "the second atomic layer of Si", "sort": "in place of Si", "height_over_the_boundary_A": -2.2, "neighbours": "4 Si at 2.39 to 2.44 Å", "replaces_atom": 117, "counts_as_the_interface": true, "energy_eV": {"r2SCAN": 0.25}, "electron_barrier_shift_eV": {"r2SCAN": -0.21}}, {"relaxed_in": "r2SCAN", "place": "the second atomic layer of Si", "sort": "in place of Si", "height_over_the_boundary_A": -2.0, "neighbours": "4 Si at 2.43 to 2.61 Å", "replaces_atom": 122, "counts_as_the_interface": true, "energy_eV": {"r2SCAN": 0.22}, "electron_barrier_shift_eV": {"r2SCAN": -0.18}}, {"relaxed_in": "r2SCAN", "place": "the first atomic layer of Si", "sort": "in place of Si", "height_over_the_boundary_A": -0.9, "neighbours": "4 Si at 2.38 to 2.55 Å", "replaces_atom": 123, "counts_as_the_interface": true, "energy_eV": {"r2SCAN": 0.16}, "electron_barrier_shift_eV": {"r2SCAN": -0.08}}, {"relaxed_in": "r2SCAN", "place": "the first atomic layer of TaSi₂", "sort": "in place of Si", "height_over_the_boundary_A": 0.7, "neighbours": "2 Si at 2.47 to 2.62 Å and 3 Ta at 2.66 to 2.78 Å", "replaces_atom": 129, "counts_as_the_interface": true, "energy_eV": {"r2SCAN": 0.0, "HSE06": 0.0}, "electron_barrier_shift_eV": {"r2SCAN": 0.0, "HSE06": 0.0}}, {"relaxed_in": "r2SCAN", "place": "the interior of TaSi₂", "sort": "in place of Si", "height_over_the_boundary_A": 7.2, "neighbours": "5 Ta at 2.53 to 2.85 Å and 4 Si at 2.60 to 2.84 Å", "replaces_atom": 181, "counts_as_the_interface": false, "energy_eV": {"r2SCAN": 1.01, "HSE06": 0.99}}, {"relaxed_in": "r2SCAN", "place": "the interior of TaSi₂", "sort": "in place of Si", "height_over_the_boundary_A": 9.8, "neighbours": "5 Si at 2.54 to 2.86 Å and 5 Ta at 2.58 to 2.91 Å", "replaces_atom": 191, "counts_as_the_interface": false, "energy_eV": {"r2SCAN": 1.05}}], "change_in_an_electrons_potential_energy": {"about": "In r²SCAN, with the dopant on that lowest site: the median over the other atoms in slices of 4 Å, against the deep atoms of Si.", "height_over_the_boundary_A": [-27, -22, -18, -14, -10, -6, -2, 2, 6, 10, 14, 17], "eV": [0.0, 0.0, 0.0, 0.0, 0.0, 0.0, 0.01, 0.02, 0.0, 0.0, 0.0, 0.01]}, "structures": {"about": "Cartesian positions in Å, both relaxed in r²SCAN. The doped one has the lowest site at the interface, and began from PET-MAD's relaxed structure. Atoms count from 1.", "cell": [[7.6993, 0.0, 0.0], [0.0, 11.5489, 0.0], [0.0, 0.0, 59.7126]], "boundary_z": 35.73, "held_atoms": [1, 2, 9, 10, 17, 18, 25, 26, 33, 34, 41, 42, 49, 50, 51, 52, 53, 54, 55, 56, 57, 58, 59, 60, 197, 199, 201, 202, 203, 204, 221, 223, 225, 226, 227, 228, 245, 247, 249, 250, 251, 252], "clean": ["Si 3.537 7.679 7.872", "Si 3.884 9.604 9.158", "Si 5.804 5.755 10.519", "Si 5.768 7.680 11.878", "Si 7.693 3.830 13.238", "Si 7.695 5.756 14.599", "Si 1.921 1.906 15.960", "Si 1.921 3.831 17.320", "Si 3.537 11.529 7.873", "Si 3.884 1.905 9.159", "Si 5.804 9.604 10.518", "Si 5.768 11.529 11.878", "Si 7.693 7.680 13.238", "Si 7.695 9.605 14.599", "Si 1.921 5.756 15.960", "Si 1.921 7.680 17.322", "Si 3.537 3.830 7.873", "Si 3.884 5.755 9.159", "Si 5.804 1.905 10.519", "Si 5.768 3.830 11.878", "Si 7.693 11.529 13.238", "Si 7.695 1.905 14.599", "Si 1.921 9.605 15.961", "Si 1.920 11.530 17.322", "Si 7.385 7.679 7.876", "Si 0.035 9.604 9.160", "Si 1.955 5.755 10.519", "Si 1.919 7.680 11.878", "Si 3.843 3.830 13.239", "Si 3.846 5.756 14.599", "Si 5.771 1.905 15.960", "Si 5.771 3.831 17.320", "Si 7.385 11.529 7.875", "Si 0.035 1.905 9.161", "Si 1.956 9.604 10.518", "Si 1.919 11.529 11.878", "Si 3.843 7.680 13.239", "Si 3.846 9.605 14.600", "Si 5.771 5.756 15.960", "Si 5.771 7.680 17.322", "Si 7.385 3.830 7.876", "Si 0.034 5.755 9.161", "Si 1.956 1.905 10.519", "Si 1.919 3.830 11.878", "Si 3.843 11.529 13.239", "Si 3.846 1.905 14.599", "Si 5.771 9.605 15.961", "Si 5.770 11.530 17.322", "H 2.064 7.679 7.667", "H 4.106 7.679 6.500", "H 2.064 11.529 7.669", "H 4.104 11.529 6.500", "H 2.064 3.830 7.669", "H 4.104 3.831 6.500", "H 0.250 7.678 6.502", "H 5.911 7.680 7.675", "H 5.911 11.530 7.676", "H 0.250 11.529 6.502", "H 5.911 3.830 7.675", "H 0.250 3.830 6.502", "Si 3.845 11.531 18.683", "Si 3.845 1.908 20.043", "Si 5.770 9.606 21.405", "Si 5.771 11.534 22.764", "Si 7.694 7.677 24.123", "Si 7.695 9.606 25.475", "Si 1.914 5.759 26.853", "Si 1.911 7.694 28.201", "Si 3.846 3.832 29.580", "Si 3.846 3.831 18.680", "Si 3.846 5.754 20.043", "Si 5.770 1.909 21.404", "Si 5.770 3.831 22.769", "Si 7.696 11.535 24.123", "Si 0.002 1.907 25.491", "Si 1.919 9.608 26.834", "Si 1.925 11.519 28.209", "Si 3.833 7.701 29.558", "Si 3.846 7.680 18.683", "Si 3.846 9.606 20.044", "Si 5.770 5.754 21.404", "Si 5.770 7.679 22.764", "Si 7.695 3.832 24.130", "Si 7.690 5.757 25.491", "Si 1.924 1.906 26.859", "Si 1.920 3.836 28.218", "Si 3.859 11.513 29.558", "Si 7.695 11.531 18.683", "Si 7.695 1.908 20.044", "Si 1.921 9.605 21.405", "Si 1.922 11.533 22.764", "Si 3.845 7.678 24.125", "Si 3.846 9.606 25.478", "Si 5.768 5.758 26.859", "Si 5.766 7.694 28.209", "Si 7.696 3.832 29.583", "Si 7.695 3.831 18.681", "Si 7.696 5.754 20.044", "Si 1.921 1.909 21.404", "Si 1.922 3.832 22.769", "Si 3.846 11.534 24.125", "Si 3.848 1.906 25.495", "Si 5.772 9.604 26.834", "Si 5.780 11.519 28.201", "Si 7.692 7.704 29.571", "Si 7.695 7.680 18.683", "Si 7.695 9.606 20.044", "Si 1.922 5.754 21.404", "Si 1.921 7.678 22.764", "Si 3.846 3.832 24.134", "Si 3.843 5.758 25.495", "Si 5.778 1.905 26.853", "Si 5.771 3.828 28.218", "Si 0.000 11.509 29.571", "Si 3.867 5.784 30.913", "Si 5.744 1.889 32.263", "Si 5.791 3.859 33.544", "Si 7.455 11.457 35.119", "Si 6.949 2.013 36.341", "Si 3.846 9.607 30.946", "Si 5.791 5.825 32.282", "Si 5.940 7.699 33.747", "Si 7.696 3.834 34.904", "Si 0.746 5.654 36.341", "Si 3.825 1.881 30.913", "Si 5.756 9.599 32.333", "Si 5.617 11.537 33.668", "Si 0.235 7.760 35.120", "Si 1.430 9.480 36.501", "Si 0.012 5.782 30.920", "Si 1.900 1.840 32.282", "Si 1.901 3.807 33.544", "Si 3.707 11.512 35.083", "Si 3.561 2.022 36.344", "Si 7.696 9.607 30.973", "Si 1.947 5.777 32.264", "Si 2.074 7.677 33.669", "Si 3.846 3.833 34.869", "Si 4.135 5.643 36.344", "Si 7.680 1.883 30.920", "Si 1.936 9.615 32.333", "Si 1.752 11.515 33.747", "Si 3.986 7.702 35.083", "Si 3.849 9.607 36.602", "Ta 2.439 4.246 37.897", "Ta 5.257 3.420 37.897", "Si 7.698 3.833 38.649", "Si 3.675 2.134 39.322", "Si 6.311 5.691 37.345", "Si 4.022 5.532 39.322", "Ta 1.086 6.067 42.060", "Ta 6.416 5.770 40.049", "Ta 4.037 5.450 42.062", "Si 2.344 4.178 40.597", "Si 5.353 3.489 40.597", "Si 5.122 7.679 41.328", "Ta 4.976 0.291 37.838", "Ta 0.172 11.297 37.847", "Si 2.600 11.515 38.672", "Si 6.241 9.854 39.250", "Si 1.385 1.975 37.345", "Si 6.578 1.664 39.294", "Ta 3.660 2.216 42.062", "Ta 1.281 1.897 40.049", "Ta 6.611 1.599 42.059", "Si 4.918 0.318 40.595", "Si 0.231 11.189 40.607", "Si 7.698 3.833 41.331", "Ta 7.525 7.917 37.847", "Ta 2.722 7.375 37.838", "Si 5.098 7.700 38.672", "Si 1.119 6.002 39.294", "Si 6.269 9.734 36.500", "Si 1.456 9.361 39.250", "Ta 6.217 9.918 42.037", "Ta 3.849 9.608 40.049", "Ta 1.481 9.298 42.037", "Si 7.466 8.026 40.607", "Si 2.779 7.349 40.595", "Si 2.575 11.536 41.328", "Si 6.413 5.757 42.890", "Si 2.402 4.098 43.489", "Si 2.727 7.419 43.485", "Ta 7.498 7.998 46.238", "Ta 5.131 7.684 44.199", "Ta 2.767 7.373 46.242", "Si 1.054 6.102 44.808", "Si 5.134 7.683 47.097", "Si 4.076 5.415 44.812", "Si 1.118 6.031 47.681", "Si 3.849 9.608 45.543", "Si 1.447 9.335 47.683", "Ta 6.220 9.953 50.417", "Ta 3.849 9.608 48.416", "Ta 1.477 9.263 50.417", "Si 7.452 8.031 49.001", "Si 3.849 9.608 51.290", "Si 2.811 7.335 49.002", "Si 7.537 7.947 51.902", "Si 2.565 11.532 49.824", "Si 0.160 11.270 51.902", "Ta 2.566 11.533 52.601", "Si 6.188 9.952 53.213", "Si 1.510 9.265 53.213", "Si 1.284 1.909 42.890", "Si 4.970 0.248 43.485", "Si 5.295 3.569 43.489", "Ta 2.364 4.145 46.244", "Ta 7.698 3.833 44.200", "Ta 5.334 3.522 46.244", "Si 3.622 2.251 44.812", "Si 7.698 3.834 47.095", "Si 6.644 1.565 44.808", "Si 3.684 2.181 47.682", "Si 6.414 5.760 45.538", "Si 4.014 5.486 47.682", "Ta 1.087 6.101 50.418", "Ta 6.415 5.758 48.420", "Ta 4.045 5.414 50.416", "Si 2.320 4.183 49.001", "Si 6.415 5.759 51.290", "Si 5.377 3.485 49.001", "Si 2.405 4.097 51.902", "Si 5.132 7.684 49.824", "Si 2.727 7.420 51.902", "Ta 5.132 7.683 52.601", "Si 1.055 6.102 53.213", "Si 4.077 5.415 53.213", "Si 3.849 9.608 42.885", "Si 7.533 7.948 43.481", "Si 0.164 11.268 43.481", "Ta 4.931 0.294 46.242", "Ta 2.567 11.532 44.199", "Ta 0.199 11.218 46.238", "Si 6.186 9.950 44.806", "Si 2.563 11.533 47.097", "Si 1.512 9.265 44.806", "Si 6.251 9.881 47.683", "Si 1.283 1.907 45.538", "Si 6.580 1.636 47.681", "Ta 3.652 2.253 50.416", "Ta 1.282 1.909 48.420", "Ta 6.610 1.566 50.418", "Si 4.886 0.332 49.002", "Si 1.282 1.909 51.290", "Si 0.245 11.185 49.001", "Si 4.971 0.248 51.902", "Si 7.698 3.834 49.822", "Si 5.293 3.570 51.902", "Ta 7.699 3.834 52.601", "Si 3.621 2.252 53.213", "Si 6.643 1.566 53.213"], "doped": ["Si 3.537 7.679 7.819", "Si 3.884 9.604 9.105", "Si 5.802 5.755 10.468", "Si 5.760 7.680 11.829", "Si 7.683 3.830 13.190", "Si 7.681 5.755 14.552", "Si 1.904 1.905 15.915", "Si 1.899 3.830 17.277", "Si 3.537 11.529 7.820", "Si 3.884 1.905 9.106", "Si 5.803 9.604 10.467", "Si 5.760 11.529 11.828", "Si 7.683 7.680 13.190", "Si 7.681 9.604 14.553", "Si 1.904 5.755 15.915", "Si 1.899 7.679 17.279", "Si 3.537 3.830 7.820", "Si 3.884 5.755 9.106", "Si 5.803 1.905 10.468", "Si 5.760 3.830 11.829", "Si 7.683 11.529 13.190", "Si 7.681 1.905 14.552", "Si 1.904 9.604 15.916", "Si 1.899 11.529 17.279", "Si 7.385 7.679 7.823", "Si 0.035 9.604 9.107", "Si 1.954 5.755 10.468", "Si 1.911 7.680 11.829", "Si 3.834 3.830 13.191", "Si 3.831 5.755 14.553", "Si 5.754 1.905 15.915", "Si 5.749 3.830 17.277", "Si 7.385 11.529 7.822", "Si 0.035 1.905 9.108", "Si 1.954 9.604 10.467", "Si 1.911 11.529 11.829", "Si 3.834 7.680 13.191", "Si 3.831 9.604 14.554", "Si 5.754 5.755 15.915", "Si 5.749 7.679 17.279", "Si 7.385 3.830 7.823", "Si 0.034 5.755 9.108", "Si 1.954 1.905 10.468", "Si 1.911 3.830 11.829", "Si 3.834 11.529 13.191", "Si 3.831 1.905 14.553", "Si 5.755 9.604 15.916", "Si 5.749 11.529 17.279", "H 2.064 7.679 7.614", "H 4.106 7.679 6.447", "H 2.064 11.529 7.616", "H 4.104 11.529 6.447", "H 2.064 3.830 7.616", "H 4.104 3.831 6.447", "H 0.250 7.678 6.449", "H 5.911 7.680 7.622", "H 5.911 11.530 7.623", "H 0.250 11.529 6.449", "H 5.911 3.830 7.622", "H 0.250 3.830 6.449", "Si 3.822 11.530 18.641", "Si 3.817 1.907 20.003", "Si 5.740 9.604 21.366", "Si 5.735 11.532 22.726", "Si 7.658 7.677 24.089", "Si 7.654 9.606 25.442", "Si 1.871 5.759 26.820", "Si 1.863 7.694 28.171", "Si 3.790 3.827 29.543", "Si 3.822 3.830 18.639", "Si 3.818 5.753 20.003", "Si 5.740 1.908 21.365", "Si 5.735 3.829 22.734", "Si 7.659 11.532 24.086", "Si -0.042 1.903 25.457", "Si 1.876 9.608 26.802", "Si 1.877 11.515 28.184", "Si 3.783 7.702 29.529", "Si 3.823 7.679 18.641", "Si 3.817 9.604 20.003", "Si 5.740 5.752 21.367", "Si 5.735 7.678 22.727", "Si 7.659 3.830 24.096", "Si 7.648 5.756 25.458", "Si 1.878 1.900 26.826", "Si 1.869 3.832 28.180", "Si 3.809 11.511 29.536", "Si 7.672 11.530 18.642", "Si 7.667 1.907 20.004", "Si 1.891 9.604 21.367", "Si 1.887 11.531 22.726", "Si 3.809 7.677 24.091", "Si 3.805 9.605 25.446", "Si 5.726 5.757 26.830", "Si 5.719 7.696 28.181", "Si 7.646 3.827 29.551", "Si 7.672 3.830 18.640", "Si 7.667 5.753 20.004", "Si 1.891 1.908 21.366", "Si 1.887 3.830 22.734", "Si 3.809 11.532 24.089", "Si 3.805 1.902 25.461", "Si 5.729 9.605 26.803", "Si 5.732 11.517 28.176", "Si 7.644 7.705 29.545", "Si 7.672 7.679 18.642", "Si 7.667 9.604 20.004", "Si 1.892 5.753 21.366", "Si 1.886 7.677 22.728", "Si 3.809 3.830 24.100", "Si 3.803 5.757 25.462", "Si 5.732 1.901 26.821", "Si 5.722 3.823 28.186", "Si -0.051 11.506 29.549", "Si 3.800 5.778 30.872", "Si 5.697 1.894 32.230", "Si 5.743 3.858 33.522", "Si 7.390 11.539 35.073", "Si 6.954 2.041 36.334", "Si 3.789 9.604 30.928", "Si 5.720 5.805 32.236", "Si 5.817 7.660 33.715", "Si 7.653 3.866 34.883", "Si 0.751 5.641 36.345", "Si 3.773 1.884 30.887", "Si 5.697 9.584 32.317", "Si 5.562 11.541 33.625", "Si 0.099 7.664 35.064", "As 1.495 9.449 36.375", "Si -0.049 5.777 30.885", "Si 1.857 1.842 32.271", "Si 1.855 3.820 33.517", "Si 3.694 11.526 35.087", "Si 3.561 2.045 36.335", "Si 7.641 9.605 30.957", "Si 1.883 5.781 32.228", "Si 1.971 7.674 33.644", "Si 3.798 3.844 34.846", "Si 4.124 5.623 36.354", "Si 7.639 1.882 30.897", "Si 1.879 9.622 32.323", "Si 1.726 11.523 33.749", "Si 3.881 7.671 35.079", "Si 3.950 9.603 36.588", "Ta 2.441 4.227 37.898", "Ta 5.262 3.424 37.901", "Si 7.702 3.838 38.649", "Si 3.683 2.135 39.320", "Si 6.313 5.700 37.343", "Si 4.029 5.533 39.307", "Ta 1.093 6.071 42.049", "Ta 6.424 5.763 40.045", "Ta 4.045 5.454 42.054", "Si 2.349 4.183 40.590", "Si 5.361 3.488 40.592", "Si 5.132 7.681 41.320", "Ta 4.993 0.308 37.823", "Ta 0.182 11.267 37.844", "Si 2.610 11.519 38.672", "Si 6.252 9.853 39.237", "Si 1.386 1.955 37.339", "Si 6.592 1.666 39.285", "Ta 3.665 2.215 42.056", "Ta 1.289 1.900 40.042", "Ta 6.619 1.599 42.054", "Si 4.926 0.320 40.586", "Si 0.235 11.193 40.597", "Si 7.705 3.834 41.324", "Ta 7.546 7.932 37.811", "Ta 2.746 7.418 37.807", "Si 5.122 7.697 38.665", "Si 1.133 6.013 39.271", "Si 6.301 9.755 36.435", "Si 1.461 9.365 39.272", "Ta 6.224 9.919 42.030", "Ta 3.861 9.607 40.035", "Ta 1.486 9.296 42.032", "Si 7.471 8.022 40.598", "Si 2.793 7.348 40.588", "Si 2.581 11.534 41.319", "Si 6.420 5.757 42.884", "Si 2.407 4.100 43.483", "Si 2.733 7.421 43.477", "Ta 7.503 7.998 46.235", "Ta 5.135 7.683 44.194", "Ta 2.771 7.372 46.239", "Si 1.059 6.102 44.803", "Si 5.138 7.683 47.093", "Si 4.081 5.415 44.806", "Si 1.120 6.032 47.678", "Si 3.854 9.607 45.537", "Si 1.450 9.334 47.681", "Ta 6.221 9.953 50.415", "Ta 3.851 9.608 48.412", "Ta 1.478 9.263 50.416", "Si 7.454 8.031 48.999", "Si 3.849 9.608 51.290", "Si 2.813 7.336 48.999", "Si 7.537 7.947 51.902", "Si 2.567 11.532 49.822", "Si 0.160 11.270 51.902", "Ta 2.566 11.533 52.601", "Si 6.188 9.952 53.213", "Si 1.510 9.265 53.213", "Si 1.291 1.909 42.885", "Si 4.976 0.248 43.478", "Si 5.301 3.569 43.483", "Ta 2.368 4.146 46.239", "Ta 7.703 3.833 44.195", "Ta 5.337 3.522 46.240", "Si 3.626 2.253 44.806", "Si 7.702 3.833 47.092", "Si 6.647 1.564 44.804", "Si 3.686 2.181 47.678", "Si 6.419 5.759 45.531", "Si 4.017 5.487 47.679", "Ta 1.088 6.102 50.416", "Ta 6.418 5.758 48.418", "Ta 4.046 5.415 50.415", "Si 2.322 4.183 48.999", "Si 6.415 5.759 51.290", "Si 5.378 3.485 48.999", "Si 2.405 4.097 51.902", "Si 5.134 7.684 49.822", "Si 2.727 7.420 51.902", "Ta 5.132 7.683 52.601", "Si 1.055 6.102 53.213", "Si 4.077 5.415 53.213", "Si 3.855 9.608 42.876", "Si 7.537 7.949 43.476", "Si 0.170 11.267 43.477", "Ta 4.933 0.295 46.238", "Ta 2.573 11.532 44.196", "Ta 0.203 11.217 46.234", "Si 6.190 9.951 44.799", "Si 2.566 11.533 47.093", "Si 1.517 9.265 44.801", "Si 6.253 9.881 47.680", "Si 1.287 1.907 45.532", "Si 6.582 1.636 47.678", "Ta 3.653 2.253 50.415", "Ta 1.284 1.909 48.418", "Ta 6.611 1.566 50.416", "Si 4.888 0.332 48.999", "Si 1.282 1.909 51.290", "Si 0.247 11.185 48.999", "Si 4.971 0.248 51.902", "Si 7.700 3.834 49.820", "Si 5.293 3.570 51.902", "Ta 7.699 3.834 52.601", "Si 3.621 2.252 53.213", "Si 6.643 1.566 53.213"]}, "notes_on_the_results": {"warnings": ["In r²SCAN the fit leaves TaSi₂ under a mean pressure of 10.0 GPa, which can move a misfitting dopant's energy there by tenths of an eV from a relaxed film's.", "In r²SCAN a site about halfway to the interior of Si differs from the like site there by −0.14 eV, so that reference depends on its depth or its neighbours."]}, "run_times": ["r²SCAN relaxation in our DFT code, 31 runs (252 to 253 atoms): 316 to 759 s each on 16 vCPUs (AMD EPYC).", "search of the dopant's sites with the learned potential PET-MAD (252 atoms): 979 s on 16 vCPUs (Intel Xeon).", "r²SCAN single point in our DFT code, 21 runs (2 to 252 atoms): 3 to 904 s each on 16 vCPUs (AMD EPYC).", "r²SCAN single point in our DFT code, 7 runs (252 to 504 atoms): 370 to 1,371 s each on 32 vCPUs (AMD EPYC).", "HSE06 single point in our DFT code, 9 runs (252 atoms): 120 to 587 s each on 32 vCPUs (AMD EPYC, Intel Xeon).", "HSE06 single point in our DFT code (252 atoms): 223 s on 16 vCPUs (AMD EPYC).", "r²SCAN relaxation in our DFT code, 4 runs (504 atoms): 568 to 758 s each on 32 vCPUs (AMD EPYC).", "r²SCAN band edges of a bulk crystal in our DFT code, 2 runs (2 atoms): 5 s each on 16 vCPUs (AMD EPYC).", "HSE06 band edges of a bulk crystal in our DFT code (2 atoms): 7 s on 16 vCPUs (AMD EPYC)."]}